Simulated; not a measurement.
{"series": "the C vacancy in a stack of nitrided SiO₂ on the polar faces of 4H-SiC, by its depth at interface 1, the Si face, (0001), of 4H-SiC under nitrided SiO₂", "what_changes": "its depth, and with it the local bonds and strain, and the potential of any built-in field, which in a glass is an accident of this small cell", "about": "These values are gathered from the members' own records, and the series may have further members that aren't given here. A pair of members is compared in the methods that have both. The methods disagree on it if two put it in opposite orders, each by more than any stated margin, and it's otherwise too close to tell if one is within that margin. Signs are counted likewise. A percentage is null where the mean size is within the margin. Agreement between methods doesn't show that they're right.", "quantities": [{"quantity": "the level +2/+1, in eV over the valence edge of 4H-SiC", "methods_and_checks": ["Plane-wave PAW DFT, with waves that fade out about a cutoff of 510 eV and end at 561, the one k-point (¼, ¼, ¼) and 0.01 eV of Gaussian smearing. The meta-GGA r²SCAN and the screened hybrid HSE06 each relaxed all the atoms, at a fixed lattice. Each cell is a periodic stack of 200 to 350 atoms or so, and a charge's images are corrected for in a model of layered dielectrics. Each charge has the lowest form that a search found near that site with the charge kept at the defect. Where a level lies outside the stack's gap, one of its charges is only metastable, and may lie several eV over a form that gives its carrier to the bands. A layer's band edges are calculated apart, in the same functional on a k-mesh, and lined up by the potential at its inner atoms. They are the bulk material's, and lack a thin layer's confinement, though a monolayer's are those of the lone sheet. A crystal's have r²SCAN's shift from spin–orbit coupling, which nothing else has, and a glass's lie in the tails of its bands. Against 10 measured levels of dangling bonds at Si and SiC under SiO₂, HSE06 was 0.58 eV off on average (28% of the gap). That failed our check, as it did no better between like cases than predicting no change. On Si its +1/0 levels were on average 0.31 eV too low (28%), and its 0/−1 levels 0.13 eV too high (12%). On SiC those of a C adatom over a second-layer C, which may not be the measured centre, were 2.01 eV too high (62%). On the hollow site, which was tried afterwards, its +1/0 level was 0.43 eV too low (13%), and its 0/−1 level 0.92 eV too high (28%). Against 46 measured levels of main-group defects in bulk crystals, placed in the middle of such stacks' channels, HSE06 gave a value for 43, and was 0.13 eV off on average (7% of the gap). That missed our marks, but beat predicting no change between like cases. Against 24 measured levels of transition metals placed likewise, HSE06 was 0.18 eV off on average (13% of the gap). That passed our check. Against 9 measured levels in insulators, which are less surely assigned, HSE06 gave a value for 7, and was 0.54 eV off on average (8% of the insulator's calculated gap), mostly too low. That missed our marks, but beat predicting no change between like cases. Against 36 measured valence offsets at insulators, HSE06 was 0.73 eV off on average (36% of their size), mostly too low. That missed our marks, but beat predicting no change between like cases. HSE06's isotropic hyperfine couplings were a median of 22% from 9 measured ones. That missed our marks, but beat predicting no change between like cases."], "members": [{"member": "6.4 Å into the 4H-SiC from interface 1, the Si face, (0001), of 4H-SiC under nitrided SiO₂ (at C91, which was bonded to four Si)", "HSE06": 1.44, "HISS": 1.78, "TASK": 1.2, "r²SCAN": 1.03}, {"member": "3.8 Å into the 4H-SiC from interface 1, the Si face, (0001), of 4H-SiC under nitrided SiO₂ (at C131, which was bonded to four Si)", "note": "In charge −1 the atoms ended in different forms in HSE06 and r²SCAN, so part of their difference is one of structure.", "HSE06": 1.45, "HISS": 1.8, "TASK": 1.17, "r²SCAN": 1.03}, {"member": "1.3 Å into the 4H-SiC from interface 1, the Si face, (0001), of 4H-SiC under nitrided SiO₂ (at C156, which was bonded to four Si)", "note": "In HSE06's charge +2 and +1 a neighbouring O has moved into the vacant site and left its own, which makes another defect. So a level between such a charge and another joins two different defects.", "HSE06": 1.61, "HISS": 1.96, "TASK": 1.38, "r²SCAN": 1.17}], "agreement": {"margin": 0.05, "HISS against HSE06": {"on_each_member's_sign": {"agree": 3, "disagree": 0}, "on_each_pair's_order": {"agree": 2, "disagree": 0, "too_close_to_tell": 1}, "mean_difference": 0.347, "mean_absolute_difference_as_percent_of_the_mean_size": 23.1, "mean_absolute_difference_in_changes_between_members_as_percent_of_their_mean_size": 5.9}, "TASK against HSE06": {"on_each_member's_sign": {"agree": 3, "disagree": 0}, "on_each_pair's_order": {"agree": 2, "disagree": 0, "too_close_to_tell": 1}, "mean_difference": -0.25, "mean_absolute_difference_as_percent_of_the_mean_size": 16.7, "mean_absolute_difference_in_changes_between_members_as_percent_of_their_mean_size": 29.4}, "r²SCAN against HSE06": {"on_each_member's_sign": {"agree": 3, "disagree": 0}, "on_each_pair's_order": {"agree": 2, "disagree": 0, "too_close_to_tell": 1}, "mean_difference": -0.423, "mean_absolute_difference_as_percent_of_the_mean_size": 28.2, "mean_absolute_difference_in_changes_between_members_as_percent_of_their_mean_size": 17.6}}}, {"quantity": "the level +1/0, in eV over the valence edge of 4H-SiC", "methods_and_checks": ["Plane-wave PAW DFT, with waves that fade out about a cutoff of 510 eV and end at 561, the one k-point (¼, ¼, ¼) and 0.01 eV of Gaussian smearing. The meta-GGA r²SCAN and the screened hybrid HSE06 each relaxed all the atoms, at a fixed lattice. Each cell is a periodic stack of 200 to 350 atoms or so, and a charge's images are corrected for in a model of layered dielectrics. Each charge has the lowest form that a search found near that site with the charge kept at the defect. Where a level lies outside the stack's gap, one of its charges is only metastable, and may lie several eV over a form that gives its carrier to the bands. A layer's band edges are calculated apart, in the same functional on a k-mesh, and lined up by the potential at its inner atoms. They are the bulk material's, and lack a thin layer's confinement, though a monolayer's are those of the lone sheet. A crystal's have r²SCAN's shift from spin–orbit coupling, which nothing else has, and a glass's lie in the tails of its bands. Against 10 measured levels of dangling bonds at Si and SiC under SiO₂, HSE06 was 0.58 eV off on average (28% of the gap). That failed our check, as it did no better between like cases than predicting no change. On Si its +1/0 levels were on average 0.31 eV too low (28%), and its 0/−1 levels 0.13 eV too high (12%). On SiC those of a C adatom over a second-layer C, which may not be the measured centre, were 2.01 eV too high (62%). On the hollow site, which was tried afterwards, its +1/0 level was 0.43 eV too low (13%), and its 0/−1 level 0.92 eV too high (28%). Against 46 measured levels of main-group defects in bulk crystals, placed in the middle of such stacks' channels, HSE06 gave a value for 43, and was 0.13 eV off on average (7% of the gap). That missed our marks, but beat predicting no change between like cases. Against 24 measured levels of transition metals placed likewise, HSE06 was 0.18 eV off on average (13% of the gap). That passed our check. Against 9 measured levels in insulators, which are less surely assigned, HSE06 gave a value for 7, and was 0.54 eV off on average (8% of the insulator's calculated gap), mostly too low. That missed our marks, but beat predicting no change between like cases. Against 36 measured valence offsets at insulators, HSE06 was 0.73 eV off on average (36% of their size), mostly too low. That missed our marks, but beat predicting no change between like cases. HSE06's isotropic hyperfine couplings were a median of 22% from 9 measured ones. That missed our marks, but beat predicting no change between like cases."], "members": [{"member": "6.4 Å into the 4H-SiC from interface 1, the Si face, (0001), of 4H-SiC under nitrided SiO₂ (at C91, which was bonded to four Si)", "HSE06": 1.51, "HISS": 1.86, "TASK": 1.24, "r²SCAN": 1.24}, {"member": "3.8 Å into the 4H-SiC from interface 1, the Si face, (0001), of 4H-SiC under nitrided SiO₂ (at C131, which was bonded to four Si)", "note": "In charge −1 the atoms ended in different forms in HSE06 and r²SCAN, so part of their difference is one of structure.", "HSE06": 1.58, "HISS": 1.95, "TASK": 1.33, "r²SCAN": 1.31}, {"member": "1.3 Å into the 4H-SiC from interface 1, the Si face, (0001), of 4H-SiC under nitrided SiO₂ (at C156, which was bonded to four Si)", "note": "In HSE06's charge +2 and +1 a neighbouring O has moved into the vacant site and left its own, which makes another defect. So a level between such a charge and another joins two different defects.", "HSE06": 1.9, "HISS": 2.4, "TASK": 1.5, "r²SCAN": 1.57}], "agreement": {"margin": 0.05, "HISS against HSE06": {"on_each_member's_sign": {"agree": 3, "disagree": 0}, "on_each_pair's_order": {"agree": 3, "disagree": 0}, "mean_difference": 0.407, "mean_absolute_difference_as_percent_of_the_mean_size": 24.4, "mean_absolute_difference_in_changes_between_members_as_percent_of_their_mean_size": 38.5}, "TASK against HSE06": {"on_each_member's_sign": {"agree": 3, "disagree": 0}, "on_each_pair's_order": {"agree": 3, "disagree": 0}, "mean_difference": -0.307, "mean_absolute_difference_as_percent_of_the_mean_size": 18.4, "mean_absolute_difference_in_changes_between_members_as_percent_of_their_mean_size": 38.5}, "r²SCAN against HSE06": {"on_each_member's_sign": {"agree": 3, "disagree": 0}, "on_each_pair's_order": {"agree": 3, "disagree": 0}, "mean_difference": -0.29, "mean_absolute_difference_as_percent_of_the_mean_size": 17.4, "mean_absolute_difference_in_changes_between_members_as_percent_of_their_mean_size": 15.4}}}, {"quantity": "the level 0/−1, in eV over the valence edge of 4H-SiC", "methods_and_checks": ["Plane-wave PAW DFT, with waves that fade out about a cutoff of 510 eV and end at 561, the one k-point (¼, ¼, ¼) and 0.01 eV of Gaussian smearing. The meta-GGA r²SCAN and the screened hybrid HSE06 each relaxed all the atoms, at a fixed lattice. Each cell is a periodic stack of 200 to 350 atoms or so, and a charge's images are corrected for in a model of layered dielectrics. Each charge has the lowest form that a search found near that site with the charge kept at the defect. Where a level lies outside the stack's gap, one of its charges is only metastable, and may lie several eV over a form that gives its carrier to the bands. A layer's band edges are calculated apart, in the same functional on a k-mesh, and lined up by the potential at its inner atoms. They are the bulk material's, and lack a thin layer's confinement, though a monolayer's are those of the lone sheet. A crystal's have r²SCAN's shift from spin–orbit coupling, which nothing else has, and a glass's lie in the tails of its bands. Against 10 measured levels of dangling bonds at Si and SiC under SiO₂, HSE06 was 0.58 eV off on average (28% of the gap). That failed our check, as it did no better between like cases than predicting no change. On Si its +1/0 levels were on average 0.31 eV too low (28%), and its 0/−1 levels 0.13 eV too high (12%). On SiC those of a C adatom over a second-layer C, which may not be the measured centre, were 2.01 eV too high (62%). On the hollow site, which was tried afterwards, its +1/0 level was 0.43 eV too low (13%), and its 0/−1 level 0.92 eV too high (28%). Against 46 measured levels of main-group defects in bulk crystals, placed in the middle of such stacks' channels, HSE06 gave a value for 43, and was 0.13 eV off on average (7% of the gap). That missed our marks, but beat predicting no change between like cases. Against 24 measured levels of transition metals placed likewise, HSE06 was 0.18 eV off on average (13% of the gap). That passed our check. Against 9 measured levels in insulators, which are less surely assigned, HSE06 gave a value for 7, and was 0.54 eV off on average (8% of the insulator's calculated gap), mostly too low. That missed our marks, but beat predicting no change between like cases. Against 36 measured valence offsets at insulators, HSE06 was 0.73 eV off on average (36% of their size), mostly too low. That missed our marks, but beat predicting no change between like cases. HSE06's isotropic hyperfine couplings were a median of 22% from 9 measured ones. That missed our marks, but beat predicting no change between like cases."], "members": [{"member": "6.4 Å into the 4H-SiC from interface 1, the Si face, (0001), of 4H-SiC under nitrided SiO₂ (at C91, which was bonded to four Si)", "HSE06": 2.74, "HISS": 3.14, "TASK": 2.54, "r²SCAN": 2.28}, {"member": "3.8 Å into the 4H-SiC from interface 1, the Si face, (0001), of 4H-SiC under nitrided SiO₂ (at C131, which was bonded to four Si)", "note": "In HSE06 these two charges are never the lowest together. In charge −1 the atoms ended in different forms in HSE06 and r²SCAN, so part of their difference is one of structure.", "HSE06": 2.67, "HISS": 3.11, "TASK": 2.35, "r²SCAN": 2.15}, {"member": "1.3 Å into the 4H-SiC from interface 1, the Si face, (0001), of 4H-SiC under nitrided SiO₂ (at C156, which was bonded to four Si)", "note": "In HSE06's charge +2 and +1 a neighbouring O has moved into the vacant site and left its own, which makes another defect. So a level between such a charge and another joins two different defects.", "HSE06": 2.81, "HISS": 3.21, "TASK": 2.61, "r²SCAN": 2.38}], "agreement": {"margin": 0.05, "HISS against HSE06": {"on_each_member's_sign": {"agree": 3, "disagree": 0}, "on_each_pair's_order": {"agree": 2, "disagree": 0, "too_close_to_tell": 1}, "mean_difference": 0.413, "mean_absolute_difference_as_percent_of_the_mean_size": 15.1, "mean_absolute_difference_in_changes_between_members_as_percent_of_their_mean_size": 28.6}, "TASK against HSE06": {"on_each_member's_sign": {"agree": 3, "disagree": 0}, "on_each_pair's_order": {"agree": 3, "disagree": 0}, "mean_difference": -0.24, "mean_absolute_difference_as_percent_of_the_mean_size": 8.8, "mean_absolute_difference_in_changes_between_members_as_percent_of_their_mean_size": 85.7}, "r²SCAN against HSE06": {"on_each_member's_sign": {"agree": 3, "disagree": 0}, "on_each_pair's_order": {"agree": 3, "disagree": 0}, "mean_difference": -0.47, "mean_absolute_difference_as_percent_of_the_mean_size": 17.2, "mean_absolute_difference_in_changes_between_members_as_percent_of_their_mean_size": 64.3}}}, {"quantity": "the level −1/−2, in eV over the valence edge of 4H-SiC", "methods_and_checks": ["Plane-wave PAW DFT, with waves that fade out about a cutoff of 510 eV and end at 561, the one k-point (¼, ¼, ¼) and 0.01 eV of Gaussian smearing. The meta-GGA r²SCAN and the screened hybrid HSE06 each relaxed all the atoms, at a fixed lattice. Each cell is a periodic stack of 200 to 350 atoms or so, and a charge's images are corrected for in a model of layered dielectrics. Each charge has the lowest form that a search found near that site with the charge kept at the defect. Where a level lies outside the stack's gap, one of its charges is only metastable, and may lie several eV over a form that gives its carrier to the bands. A layer's band edges are calculated apart, in the same functional on a k-mesh, and lined up by the potential at its inner atoms. They are the bulk material's, and lack a thin layer's confinement, though a monolayer's are those of the lone sheet. A crystal's have r²SCAN's shift from spin–orbit coupling, which nothing else has, and a glass's lie in the tails of its bands. Against 10 measured levels of dangling bonds at Si and SiC under SiO₂, HSE06 was 0.58 eV off on average (28% of the gap). That failed our check, as it did no better between like cases than predicting no change. On Si its +1/0 levels were on average 0.31 eV too low (28%), and its 0/−1 levels 0.13 eV too high (12%). On SiC those of a C adatom over a second-layer C, which may not be the measured centre, were 2.01 eV too high (62%). On the hollow site, which was tried afterwards, its +1/0 level was 0.43 eV too low (13%), and its 0/−1 level 0.92 eV too high (28%). Against 46 measured levels of main-group defects in bulk crystals, placed in the middle of such stacks' channels, HSE06 gave a value for 43, and was 0.13 eV off on average (7% of the gap). That missed our marks, but beat predicting no change between like cases. Against 24 measured levels of transition metals placed likewise, HSE06 was 0.18 eV off on average (13% of the gap). That passed our check. Against 9 measured levels in insulators, which are less surely assigned, HSE06 gave a value for 7, and was 0.54 eV off on average (8% of the insulator's calculated gap), mostly too low. That missed our marks, but beat predicting no change between like cases. Against 36 measured valence offsets at insulators, HSE06 was 0.73 eV off on average (36% of their size), mostly too low. That missed our marks, but beat predicting no change between like cases. HSE06's isotropic hyperfine couplings were a median of 22% from 9 measured ones. That missed our marks, but beat predicting no change between like cases."], "members": [{"member": "6.4 Å into the 4H-SiC from interface 1, the Si face, (0001), of 4H-SiC under nitrided SiO₂ (at C91, which was bonded to four Si)", "HSE06": 2.86, "HISS": 3.29, "TASK": 2.41, "r²SCAN": 2.44}, {"member": "3.8 Å into the 4H-SiC from interface 1, the Si face, (0001), of 4H-SiC under nitrided SiO₂ (at C131, which was bonded to four Si)", "note": "In HSE06 these two charges are never the lowest together. In charge −1 the atoms ended in different forms in HSE06 and r²SCAN, so part of their difference is one of structure.", "HSE06": 2.49, "HISS": 2.85, "TASK": 2.02, "r²SCAN": 2.06}, {"member": "1.3 Å into the 4H-SiC from interface 1, the Si face, (0001), of 4H-SiC under nitrided SiO₂ (at C156, which was bonded to four Si)", "note": "In HSE06's charge +2 and +1 a neighbouring O has moved into the vacant site and left its own, which makes another defect. So a level between such a charge and another joins two different defects.", "HSE06": 3.12, "HISS": 3.63, "TASK": 2.63, "r²SCAN": 2.69}], "agreement": {"margin": 0.05, "HISS against HSE06": {"on_each_member's_sign": {"agree": 3, "disagree": 0}, "on_each_pair's_order": {"agree": 3, "disagree": 0}, "mean_difference": 0.433, "mean_absolute_difference_as_percent_of_the_mean_size": 15.3, "mean_absolute_difference_in_changes_between_members_as_percent_of_their_mean_size": 23.8}, "TASK against HSE06": {"on_each_member's_sign": {"agree": 3, "disagree": 0}, "on_each_pair's_order": {"agree": 3, "disagree": 0}, "mean_difference": -0.47, "mean_absolute_difference_as_percent_of_the_mean_size": 16.6, "mean_absolute_difference_in_changes_between_members_as_percent_of_their_mean_size": 6.3}, "r²SCAN against HSE06": {"on_each_member's_sign": {"agree": 3, "disagree": 0}, "on_each_pair's_order": {"agree": 3, "disagree": 0}, "mean_difference": -0.427, "mean_absolute_difference_as_percent_of_the_mean_size": 15.1, "mean_absolute_difference_in_changes_between_members_as_percent_of_their_mean_size": 1.6}}}, {"quantity": "the formation energy of charge +2, in eV, with atoms exchanged with their elements and the Fermi level at the valence edge of 4H-SiC", "methods_and_checks": ["Plane-wave PAW DFT, with waves that fade out about a cutoff of 510 eV and end at 561, the one k-point (¼, ¼, ¼) and 0.01 eV of Gaussian smearing. The meta-GGA r²SCAN and the screened hybrid HSE06 each relaxed all the atoms, at a fixed lattice. Each cell is a periodic stack of 200 to 350 atoms or so, and a charge's images are corrected for in a model of layered dielectrics. Each charge has the lowest form that a search found near that site with the charge kept at the defect. Where a level lies outside the stack's gap, one of its charges is only metastable, and may lie several eV over a form that gives its carrier to the bands. A layer's band edges are calculated apart, in the same functional on a k-mesh, and lined up by the potential at its inner atoms. They are the bulk material's, and lack a thin layer's confinement, though a monolayer's are those of the lone sheet. A crystal's have r²SCAN's shift from spin–orbit coupling, which nothing else has, and a glass's lie in the tails of its bands. Against 10 measured levels of dangling bonds at Si and SiC under SiO₂, HSE06 was 0.58 eV off on average (28% of the gap). That failed our check, as it did no better between like cases than predicting no change. On Si its +1/0 levels were on average 0.31 eV too low (28%), and its 0/−1 levels 0.13 eV too high (12%). On SiC those of a C adatom over a second-layer C, which may not be the measured centre, were 2.01 eV too high (62%). On the hollow site, which was tried afterwards, its +1/0 level was 0.43 eV too low (13%), and its 0/−1 level 0.92 eV too high (28%). Against 46 measured levels of main-group defects in bulk crystals, placed in the middle of such stacks' channels, HSE06 gave a value for 43, and was 0.13 eV off on average (7% of the gap). That missed our marks, but beat predicting no change between like cases. Against 24 measured levels of transition metals placed likewise, HSE06 was 0.18 eV off on average (13% of the gap). That passed our check. Against 9 measured levels in insulators, which are less surely assigned, HSE06 gave a value for 7, and was 0.54 eV off on average (8% of the insulator's calculated gap), mostly too low. That missed our marks, but beat predicting no change between like cases. Against 36 measured valence offsets at insulators, HSE06 was 0.73 eV off on average (36% of their size), mostly too low. That missed our marks, but beat predicting no change between like cases. HSE06's isotropic hyperfine couplings were a median of 22% from 9 measured ones. That missed our marks, but beat predicting no change between like cases."], "members": [{"member": "6.4 Å into the 4H-SiC from interface 1, the Si face, (0001), of 4H-SiC under nitrided SiO₂ (at C91, which was bonded to four Si)", "HSE06": 1.57, "HISS": 1.37, "r²SCAN": 2.32}, {"member": "3.8 Å into the 4H-SiC from interface 1, the Si face, (0001), of 4H-SiC under nitrided SiO₂ (at C131, which was bonded to four Si)", "note": "In charge −1 the atoms ended in different forms in HSE06 and r²SCAN, so part of their difference is one of structure.", "HSE06": 1.73, "HISS": 1.51, "r²SCAN": 2.48}, {"member": "1.3 Å into the 4H-SiC from interface 1, the Si face, (0001), of 4H-SiC under nitrided SiO₂ (at C156, which was bonded to four Si)", "note": "In HSE06's charge +2 and +1 a neighbouring O has moved into the vacant site and left its own, which makes another defect. So a level between such a charge and another joins two different defects.", "HSE06": 0.61, "HISS": 0.18, "r²SCAN": 1.44}], "agreement": {"margin": 0.05, "all methods": {"on_each_member's_sign": {"agree": 3, "disagree": 0}, "on_each_pair's_order": {"agree": 3, "disagree": 0}}, "HISS against HSE06": {"on_each_member's_sign": {"agree": 3, "disagree": 0}, "on_each_pair's_order": {"agree": 3, "disagree": 0}, "mean_difference": -0.283, "mean_absolute_difference_as_percent_of_the_mean_size": 21.7, "mean_absolute_difference_in_changes_between_members_as_percent_of_their_mean_size": 20.5}, "r²SCAN against HSE06": {"on_each_member's_sign": {"agree": 3, "disagree": 0}, "on_each_pair's_order": {"agree": 3, "disagree": 0}, "mean_difference": 0.777, "mean_absolute_difference_as_percent_of_the_mean_size": 59.6, "mean_absolute_difference_in_changes_between_members_as_percent_of_their_mean_size": 7.1}}}, {"quantity": "the formation energy of charge +1, in eV, with atoms exchanged with their elements and the Fermi level at the valence edge of 4H-SiC", "methods_and_checks": ["Plane-wave PAW DFT, with waves that fade out about a cutoff of 510 eV and end at 561, the one k-point (¼, ¼, ¼) and 0.01 eV of Gaussian smearing. The meta-GGA r²SCAN and the screened hybrid HSE06 each relaxed all the atoms, at a fixed lattice. Each cell is a periodic stack of 200 to 350 atoms or so, and a charge's images are corrected for in a model of layered dielectrics. Each charge has the lowest form that a search found near that site with the charge kept at the defect. Where a level lies outside the stack's gap, one of its charges is only metastable, and may lie several eV over a form that gives its carrier to the bands. A layer's band edges are calculated apart, in the same functional on a k-mesh, and lined up by the potential at its inner atoms. They are the bulk material's, and lack a thin layer's confinement, though a monolayer's are those of the lone sheet. A crystal's have r²SCAN's shift from spin–orbit coupling, which nothing else has, and a glass's lie in the tails of its bands. Against 10 measured levels of dangling bonds at Si and SiC under SiO₂, HSE06 was 0.58 eV off on average (28% of the gap). That failed our check, as it did no better between like cases than predicting no change. On Si its +1/0 levels were on average 0.31 eV too low (28%), and its 0/−1 levels 0.13 eV too high (12%). On SiC those of a C adatom over a second-layer C, which may not be the measured centre, were 2.01 eV too high (62%). On the hollow site, which was tried afterwards, its +1/0 level was 0.43 eV too low (13%), and its 0/−1 level 0.92 eV too high (28%). Against 46 measured levels of main-group defects in bulk crystals, placed in the middle of such stacks' channels, HSE06 gave a value for 43, and was 0.13 eV off on average (7% of the gap). That missed our marks, but beat predicting no change between like cases. Against 24 measured levels of transition metals placed likewise, HSE06 was 0.18 eV off on average (13% of the gap). That passed our check. Against 9 measured levels in insulators, which are less surely assigned, HSE06 gave a value for 7, and was 0.54 eV off on average (8% of the insulator's calculated gap), mostly too low. That missed our marks, but beat predicting no change between like cases. Against 36 measured valence offsets at insulators, HSE06 was 0.73 eV off on average (36% of their size), mostly too low. That missed our marks, but beat predicting no change between like cases. HSE06's isotropic hyperfine couplings were a median of 22% from 9 measured ones. That missed our marks, but beat predicting no change between like cases."], "members": [{"member": "6.4 Å into the 4H-SiC from interface 1, the Si face, (0001), of 4H-SiC under nitrided SiO₂ (at C91, which was bonded to four Si)", "HSE06": 3.01, "HISS": 3.15, "r²SCAN": 3.35}, {"member": "3.8 Å into the 4H-SiC from interface 1, the Si face, (0001), of 4H-SiC under nitrided SiO₂ (at C131, which was bonded to four Si)", "note": "In charge −1 the atoms ended in different forms in HSE06 and r²SCAN, so part of their difference is one of structure.", "HSE06": 3.17, "HISS": 3.31, "r²SCAN": 3.5}, {"member": "1.3 Å into the 4H-SiC from interface 1, the Si face, (0001), of 4H-SiC under nitrided SiO₂ (at C156, which was bonded to four Si)", "note": "In HSE06's charge +2 and +1 a neighbouring O has moved into the vacant site and left its own, which makes another defect. So a level between such a charge and another joins two different defects.", "HSE06": 2.22, "HISS": 2.14, "r²SCAN": 2.61}], "agreement": {"margin": 0.05, "all methods": {"on_each_member's_sign": {"agree": 3, "disagree": 0}, "on_each_pair's_order": {"agree": 3, "disagree": 0}}, "HISS against HSE06": {"on_each_member's_sign": {"agree": 3, "disagree": 0}, "on_each_pair's_order": {"agree": 3, "disagree": 0}, "mean_difference": 0.0667, "mean_absolute_difference_as_percent_of_the_mean_size": 4.3, "mean_absolute_difference_in_changes_between_members_as_percent_of_their_mean_size": 23.2}, "r²SCAN against HSE06": {"on_each_member's_sign": {"agree": 3, "disagree": 0}, "on_each_pair's_order": {"agree": 3, "disagree": 0}, "mean_difference": 0.353, "mean_absolute_difference_as_percent_of_the_mean_size": 12.6, "mean_absolute_difference_in_changes_between_members_as_percent_of_their_mean_size": 6.3}}}, {"quantity": "the formation energy of charge 0, in eV, with atoms exchanged with their elements", "methods_and_checks": ["Plane-wave PAW DFT, with waves that fade out about a cutoff of 510 eV and end at 561, the one k-point (¼, ¼, ¼) and 0.01 eV of Gaussian smearing. The meta-GGA r²SCAN and the screened hybrid HSE06 each relaxed all the atoms, at a fixed lattice. Each cell is a periodic stack of 200 to 350 atoms or so, and a charge's images are corrected for in a model of layered dielectrics. Each charge has the lowest form that a search found near that site with the charge kept at the defect. Where a level lies outside the stack's gap, one of its charges is only metastable, and may lie several eV over a form that gives its carrier to the bands. A layer's band edges are calculated apart, in the same functional on a k-mesh, and lined up by the potential at its inner atoms. They are the bulk material's, and lack a thin layer's confinement, though a monolayer's are those of the lone sheet. A crystal's have r²SCAN's shift from spin–orbit coupling, which nothing else has, and a glass's lie in the tails of its bands. Against 10 measured levels of dangling bonds at Si and SiC under SiO₂, HSE06 was 0.58 eV off on average (28% of the gap). That failed our check, as it did no better between like cases than predicting no change. On Si its +1/0 levels were on average 0.31 eV too low (28%), and its 0/−1 levels 0.13 eV too high (12%). On SiC those of a C adatom over a second-layer C, which may not be the measured centre, were 2.01 eV too high (62%). On the hollow site, which was tried afterwards, its +1/0 level was 0.43 eV too low (13%), and its 0/−1 level 0.92 eV too high (28%). Against 46 measured levels of main-group defects in bulk crystals, placed in the middle of such stacks' channels, HSE06 gave a value for 43, and was 0.13 eV off on average (7% of the gap). That missed our marks, but beat predicting no change between like cases. Against 24 measured levels of transition metals placed likewise, HSE06 was 0.18 eV off on average (13% of the gap). That passed our check. Against 9 measured levels in insulators, which are less surely assigned, HSE06 gave a value for 7, and was 0.54 eV off on average (8% of the insulator's calculated gap), mostly too low. That missed our marks, but beat predicting no change between like cases. Against 36 measured valence offsets at insulators, HSE06 was 0.73 eV off on average (36% of their size), mostly too low. That missed our marks, but beat predicting no change between like cases. HSE06's isotropic hyperfine couplings were a median of 22% from 9 measured ones. That missed our marks, but beat predicting no change between like cases."], "members": [{"member": "6.4 Å into the 4H-SiC from interface 1, the Si face, (0001), of 4H-SiC under nitrided SiO₂ (at C91, which was bonded to four Si)", "HSE06": 4.52, "HISS": 5.01, "r²SCAN": 4.59}, {"member": "3.8 Å into the 4H-SiC from interface 1, the Si face, (0001), of 4H-SiC under nitrided SiO₂ (at C131, which was bonded to four Si)", "note": "In charge −1 the atoms ended in different forms in HSE06 and r²SCAN, so part of their difference is one of structure.", "HSE06": 4.76, "HISS": 5.26, "r²SCAN": 4.81}, {"member": "1.3 Å into the 4H-SiC from interface 1, the Si face, (0001), of 4H-SiC under nitrided SiO₂ (at C156, which was bonded to four Si)", "note": "In HSE06's charge +2 and +1 a neighbouring O has moved into the vacant site and left its own, which makes another defect. So a level between such a charge and another joins two different defects.", "HSE06": 4.12, "HISS": 4.54, "r²SCAN": 4.18}], "agreement": {"margin": 0.05, "all methods": {"on_each_member's_sign": {"agree": 3, "disagree": 0}, "on_each_pair's_order": {"agree": 3, "disagree": 0}}, "HISS against HSE06": {"on_each_member's_sign": {"agree": 3, "disagree": 0}, "on_each_pair's_order": {"agree": 3, "disagree": 0}, "mean_difference": 0.47, "mean_absolute_difference_as_percent_of_the_mean_size": 10.5, "mean_absolute_difference_in_changes_between_members_as_percent_of_their_mean_size": 12.5}, "r²SCAN against HSE06": {"on_each_member's_sign": {"agree": 3, "disagree": 0}, "on_each_pair's_order": {"agree": 3, "disagree": 0}, "mean_difference": 0.06, "mean_absolute_difference_as_percent_of_the_mean_size": 1.3, "mean_absolute_difference_in_changes_between_members_as_percent_of_their_mean_size": 3.1}}}, {"quantity": "the formation energy of charge −1, in eV, with atoms exchanged with their elements and the Fermi level at the valence edge of 4H-SiC", "methods_and_checks": ["Plane-wave PAW DFT, with waves that fade out about a cutoff of 510 eV and end at 561, the one k-point (¼, ¼, ¼) and 0.01 eV of Gaussian smearing. The meta-GGA r²SCAN and the screened hybrid HSE06 each relaxed all the atoms, at a fixed lattice. Each cell is a periodic stack of 200 to 350 atoms or so, and a charge's images are corrected for in a model of layered dielectrics. Each charge has the lowest form that a search found near that site with the charge kept at the defect. Where a level lies outside the stack's gap, one of its charges is only metastable, and may lie several eV over a form that gives its carrier to the bands. A layer's band edges are calculated apart, in the same functional on a k-mesh, and lined up by the potential at its inner atoms. They are the bulk material's, and lack a thin layer's confinement, though a monolayer's are those of the lone sheet. A crystal's have r²SCAN's shift from spin–orbit coupling, which nothing else has, and a glass's lie in the tails of its bands. Against 10 measured levels of dangling bonds at Si and SiC under SiO₂, HSE06 was 0.58 eV off on average (28% of the gap). That failed our check, as it did no better between like cases than predicting no change. On Si its +1/0 levels were on average 0.31 eV too low (28%), and its 0/−1 levels 0.13 eV too high (12%). On SiC those of a C adatom over a second-layer C, which may not be the measured centre, were 2.01 eV too high (62%). On the hollow site, which was tried afterwards, its +1/0 level was 0.43 eV too low (13%), and its 0/−1 level 0.92 eV too high (28%). Against 46 measured levels of main-group defects in bulk crystals, placed in the middle of such stacks' channels, HSE06 gave a value for 43, and was 0.13 eV off on average (7% of the gap). That missed our marks, but beat predicting no change between like cases. Against 24 measured levels of transition metals placed likewise, HSE06 was 0.18 eV off on average (13% of the gap). That passed our check. Against 9 measured levels in insulators, which are less surely assigned, HSE06 gave a value for 7, and was 0.54 eV off on average (8% of the insulator's calculated gap), mostly too low. That missed our marks, but beat predicting no change between like cases. Against 36 measured valence offsets at insulators, HSE06 was 0.73 eV off on average (36% of their size), mostly too low. That missed our marks, but beat predicting no change between like cases. HSE06's isotropic hyperfine couplings were a median of 22% from 9 measured ones. That missed our marks, but beat predicting no change between like cases."], "members": [{"member": "6.4 Å into the 4H-SiC from interface 1, the Si face, (0001), of 4H-SiC under nitrided SiO₂ (at C91, which was bonded to four Si)", "HSE06": 7.26, "HISS": 8.15, "r²SCAN": 6.87}, {"member": "3.8 Å into the 4H-SiC from interface 1, the Si face, (0001), of 4H-SiC under nitrided SiO₂ (at C131, which was bonded to four Si)", "note": "In charge −1 the atoms ended in different forms in HSE06 and r²SCAN, so part of their difference is one of structure.", "HSE06": 7.43, "HISS": 8.37, "r²SCAN": 6.97}, {"member": "1.3 Å into the 4H-SiC from interface 1, the Si face, (0001), of 4H-SiC under nitrided SiO₂ (at C156, which was bonded to four Si)", "note": "In HSE06's charge +2 and +1 a neighbouring O has moved into the vacant site and left its own, which makes another defect. So a level between such a charge and another joins two different defects.", "HSE06": 6.93, "HISS": 7.74, "r²SCAN": 6.56}], "agreement": {"margin": 0.05, "all methods": {"on_each_member's_sign": {"agree": 3, "disagree": 0}, "on_each_pair's_order": {"agree": 3, "disagree": 0}}, "HISS against HSE06": {"on_each_member's_sign": {"agree": 3, "disagree": 0}, "on_each_pair's_order": {"agree": 3, "disagree": 0}, "mean_difference": 0.88, "mean_absolute_difference_as_percent_of_the_mean_size": 12.2, "mean_absolute_difference_in_changes_between_members_as_percent_of_their_mean_size": 26.0}, "r²SCAN against HSE06": {"on_each_member's_sign": {"agree": 3, "disagree": 0}, "on_each_pair's_order": {"agree": 3, "disagree": 0}, "mean_difference": -0.407, "mean_absolute_difference_as_percent_of_the_mean_size": 5.6, "mean_absolute_difference_in_changes_between_members_as_percent_of_their_mean_size": 18.0}}}, {"quantity": "the formation energy of charge −2, in eV, with atoms exchanged with their elements and the Fermi level at the valence edge of 4H-SiC", "methods_and_checks": ["Plane-wave PAW DFT, with waves that fade out about a cutoff of 510 eV and end at 561, the one k-point (¼, ¼, ¼) and 0.01 eV of Gaussian smearing. The meta-GGA r²SCAN and the screened hybrid HSE06 each relaxed all the atoms, at a fixed lattice. Each cell is a periodic stack of 200 to 350 atoms or so, and a charge's images are corrected for in a model of layered dielectrics. Each charge has the lowest form that a search found near that site with the charge kept at the defect. Where a level lies outside the stack's gap, one of its charges is only metastable, and may lie several eV over a form that gives its carrier to the bands. A layer's band edges are calculated apart, in the same functional on a k-mesh, and lined up by the potential at its inner atoms. They are the bulk material's, and lack a thin layer's confinement, though a monolayer's are those of the lone sheet. A crystal's have r²SCAN's shift from spin–orbit coupling, which nothing else has, and a glass's lie in the tails of its bands. Against 10 measured levels of dangling bonds at Si and SiC under SiO₂, HSE06 was 0.58 eV off on average (28% of the gap). That failed our check, as it did no better between like cases than predicting no change. On Si its +1/0 levels were on average 0.31 eV too low (28%), and its 0/−1 levels 0.13 eV too high (12%). On SiC those of a C adatom over a second-layer C, which may not be the measured centre, were 2.01 eV too high (62%). On the hollow site, which was tried afterwards, its +1/0 level was 0.43 eV too low (13%), and its 0/−1 level 0.92 eV too high (28%). Against 46 measured levels of main-group defects in bulk crystals, placed in the middle of such stacks' channels, HSE06 gave a value for 43, and was 0.13 eV off on average (7% of the gap). That missed our marks, but beat predicting no change between like cases. Against 24 measured levels of transition metals placed likewise, HSE06 was 0.18 eV off on average (13% of the gap). That passed our check. Against 9 measured levels in insulators, which are less surely assigned, HSE06 gave a value for 7, and was 0.54 eV off on average (8% of the insulator's calculated gap), mostly too low. That missed our marks, but beat predicting no change between like cases. Against 36 measured valence offsets at insulators, HSE06 was 0.73 eV off on average (36% of their size), mostly too low. That missed our marks, but beat predicting no change between like cases. HSE06's isotropic hyperfine couplings were a median of 22% from 9 measured ones. That missed our marks, but beat predicting no change between like cases."], "members": [{"member": "6.4 Å into the 4H-SiC from interface 1, the Si face, (0001), of 4H-SiC under nitrided SiO₂ (at C91, which was bonded to four Si)", "HSE06": 10.12, "HISS": 11.44, "r²SCAN": 9.31}, {"member": "3.8 Å into the 4H-SiC from interface 1, the Si face, (0001), of 4H-SiC under nitrided SiO₂ (at C131, which was bonded to four Si)", "note": "In charge −1 the atoms ended in different forms in HSE06 and r²SCAN, so part of their difference is one of structure.", "HSE06": 9.92, "HISS": 11.22, "r²SCAN": 9.02}, {"member": "1.3 Å into the 4H-SiC from interface 1, the Si face, (0001), of 4H-SiC under nitrided SiO₂ (at C156, which was bonded to four Si)", "note": "In HSE06's charge +2 and +1 a neighbouring O has moved into the vacant site and left its own, which makes another defect. So a level between such a charge and another joins two different defects.", "HSE06": 10.05, "HISS": 11.38, "r²SCAN": 9.25}], "agreement": {"margin": 0.05, "all methods": {"on_each_member's_sign": {"agree": 3, "disagree": 0}, "on_each_pair's_order": {"agree": 3, "disagree": 0}}, "HISS against HSE06": {"on_each_member's_sign": {"agree": 3, "disagree": 0}, "on_each_pair's_order": {"agree": 3, "disagree": 0}, "mean_difference": 1.32, "mean_absolute_difference_as_percent_of_the_mean_size": 13.1, "mean_absolute_difference_in_changes_between_members_as_percent_of_their_mean_size": 15.0}, "r²SCAN against HSE06": {"on_each_member's_sign": {"agree": 3, "disagree": 0}, "on_each_pair's_order": {"agree": 3, "disagree": 0}, "mean_difference": -0.837, "mean_absolute_difference_as_percent_of_the_mean_size": 8.3, "mean_absolute_difference_in_changes_between_members_as_percent_of_their_mean_size": 50.0}}}]}